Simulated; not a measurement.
{"formula": "RbCaSbS4", "space_group": "P2_1/m", "property": "Mössbauer parameters", "of": {"nucleus": "121Sb"}, "method": {"name": "r²SCAN+rVV10", "program": "dft", "known_error": "In our tests its isomer shifts missed 16 measured ones by 0.5 mm/s on average, and its quadrupole couplings missed 83 measured ones of various elements, three of them Sb's, by 10% in the median."}, "notes": ["The parameters are for atoms at rest. Velocities are for the γ ray of 37.13 keV. The coupling is eQVzz, for the ground level's tabulated quadrupole moment Q of −543 mb (Stone, IAEA, INDC(NDS)-0833, 2021).", "The isomer shift is against InSb, from the density at the nucleus by a straight line that is fitted to the measured shifts of 16 sites. In our tests that line put InSb itself at +0.47 mm/s, and not at zero. How well it ranks similar crystals hasn't been tested.", "Spin–orbit coupling is left out, which can move the gradients at and beside Sb. In our tests it moved some heavy elements' by next to nothing, and Bi's in Bi₂Se₃ by over half.", "Where the asymmetry is near 1, the signs and Vzz's axis say little.", "The remaining notes are on the crystal's structure and ground state.", "The gap in r²SCAN+rVV10 is typically 20 to 30% too narrow, by our tests."], "structure": {"cell": {"a": 6.799, "b": 6.908, "c": 8.891, "beta": 107.49}, "sites": [["Rb", "2e", 0.247, 0.25, 0.4419], ["Ca", "2e", 0.2722, 0.25, 0.9459], ["Sb", "2e", 0.7258, 0.25, 0.8277], ["S", "2e", 0.9428, 0.25, 0.0849], ["S", "2e", 0.9253, 0.25, 0.6571], ["S", "4f", 0.505, 0.49, 0.2125]], "relaxed_in": "r²SCAN+rVV10", "starting_structure": "a guess, made by putting other elements into a known structure and scaling its cell"}, "values": {"sites": {"Sb": {"isomer_shift_mm_per_s": 3.01, "quadrupole_coupling_mm_per_s": 0.93, "Vzz_1e21_V_per_m2": 2.12, "asymmetry": 0.98}}}, "ground_state": {"method": "r²SCAN+rVV10", "program": "dft", "energy_above_hull_meV_per_atom": 44, "magnetic_order": "none"}, "notes_on_the_results": {"notes": ["At Sb the asymmetry is so near 1 that the quadrupole coupling and Vzz have no sign.", "By Löwdin's projections, Sb's valence shell holds 1.30 s and 2.52 p electrons, of which the p orbital along the axis of Vzz holds 0.84 electrons, and the two across it 0.84 each on average. These counts move charge from anions to cations, so they compare only between sites with like neighbours, and to about 0.03 electron. In our tests an imbalance of under 0.2 electron followed the gradient poorly. In a few test crystals an s electron was worth about −19 mm/s of shift, and a p electron +1."]}, "run_times": {"this_property": ["r²SCAN+rVV10 single point with electric field gradients (14 atoms, 96 k-points): 16 s on 16 vCPUs (Intel Xeon).", "r²SCAN+rVV10 single point (14 atoms, 96 k-points): 27 s on 16 vCPUs (Intel Xeon).", "Together these used 11 vCPU-minutes."]}}